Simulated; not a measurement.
{"formula": "Y2Sc5Zr", "space_group": "Pbam", "property": "orbital make-up of the electronic states", "method": {"name": "r²SCAN, with Löwdin's projections of the states", "program": "our DFT code", "known_error": "In our tests on 61 crystals, our DFT code and VASP agreed within 0.05 eV on a centre and 1 point on a share nine times in ten, but another choice of orbitals often changes a share by 10 to 60% of itself, and typically moves a centre by 0.1 eV, or by 0.3 for an early metal's d and 0.7 for a metal's p."}, "notes": ["Our DFT code projects the states on free atoms' orbitals, made orthogonal by Löwdin's method, and our own script averages over energy, so counts and shares are approximate.", "A shell's centre is the mean energy of the middle 80% of its filled states, over all its element's atoms, and its marks are the means around their 10% and 90% points. Its count includes its share of the bonds, so a formally empty shell has one too.", "Energies are from the Fermi level, and states are counted down to −17 eV. A shell may have gaps between its marks, so its centre is a mean and needn't be a level. Weight in a distant band can pull a mark far out, and the centre too.", "Densities of states are of both spins, and are converged to about 5%, except beside narrow peaks and in dips. Those at the Fermi level are averaged over about 0.1 eV, so beside a steep edge they take in its tail.", "The rest of the states lies in shells that aren't named, such as most elements' outer s, or in no orbital, as between the atoms. Most metals' empty p shells aren't projected on, so their neighbours' counts and shares take in part of that weight.", "The d shells of Y and Sc are wide enough to take in part of the neighbours' states, so their weight in the filled states and at the Fermi level can be too high."], "caution": "The crystal's structure or ground state is in some doubt; see the notes after the results.", "structure": {"cell": {"a": 6.701, "b": 13.369, "c": 4.763}, "sites": [["Y", "4g", 0.2471, 0.3782, 0], ["Sc", "2b", 0, 0, 0.5], ["Sc", "4g", 0.2416, 0.6224, 0], ["Sc", "4h", 0.0019, 0.255, 0.5], ["Zr", "2d", 0, 0.5, 0.5]], "relaxed_in": "r²SCAN", "starting_structure": "a calculated one from the Alexandria database"}, "values": {"filled_shells": {"Y 4d": {"electrons_per_atom": 2.4, "centre_eV": -1.05, "lower_mark_eV": -2.2, "upper_mark_eV": -0.2}, "Sc 3d": {"electrons_per_atom": 1.7, "centre_eV": -0.84, "lower_mark_eV": -2.0, "upper_mark_eV": -0.2}, "Zr 4d": {"electrons_per_atom": 3.2, "centre_eV": -0.92, "lower_mark_eV": -2.0, "upper_mark_eV": -0.2}}, "states_at_the_fermi_level_per_eV_per_atom": 1.29, "mean_states_per_eV_per_atom_in_ranges_from_the_fermi_level": {"−1.5 to 0 eV": 1.25, "−0.3 to 0 eV": 1.45, "0 to 0.3 eV": 1.4, "0 to 1.5 eV": 1.58}, "shares_at_the_fermi_level_percent": {"Sc 3d": 53, "Y 4d": 22, "Zr 4d": 10, "the rest": 15}, "states_at_the_fermi_level_per_eV_per_atom_of_its_element": {"Y 4d": 1.15, "Sc 3d": 1.08, "Zr 4d": 0.99}}, "ground_state": {"method": "r²SCAN", "program": "our DFT code", "energy_above_hull_meV_per_atom": 111, "magnetic_order": "antiferromagnetic", "kind_of_order_is_decided_in_this_method": false}, "notes_on_the_results": {"notes": ["Within 1.5 eV of the Fermi level the density of states, per eV and atom and averaged over about 0.1 eV, is highest (1.87) at +0.90 eV. Within 1.5 eV of the Fermi level it is lowest (0.87) at −1.30 eV.", "The remaining notes are on the crystal's structure and ground state.", "The magnetic order is undecided, since the lowest states are too close to rank with confidence. DFT often gives a metal weak moments that the real one lacks, so this one's may not be real."]}, "run_times": {"this_property": ["Our DFT code, r²SCAN single point with density of states (16 atoms, 144 k-points, 700-point k-mesh for the density of states, spin-polarised): 11 min on 16 vCPUs (Intel Xeon)."]}}